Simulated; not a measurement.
{"formula": "MgPd2PtO6", "space_group": "Cmmm", "property": "Seebeck coefficient against doping and temperature", "of": {"carriers": "electrons"}, "method": {"name": "Boltzmann equation at a constant relaxation time, on r²SCAN's bands with spin–orbit coupling", "program": "The DFT code and BoltzTraP2 26.3.1", "known_error": "In our tests on six undoped semimetals at 300 K, it had the wrong sign in four, and missed the measured coefficients by 9 to 177 μV/K. In later tests with the DFT code on ScAs and WSi₂, whose bands overlap by over 1 eV, it had the right signs, and missed their small coefficients by up to 7 μV/K. In our tests on 18 doped crystals with gaps under 1 eV in r²SCAN, it missed 76 measured coefficients by 24 μV/K in the median, and nine in ten by under 100."}, "notes": ["BoltzTraP2 interpolated the bands from 551 k-points that symmetry leaves distinct, and misses further points near the edges by about 1 meV.", "The undoped values hang on the gap, and the coefficient above all on the assumption that electrons and holes have the same relaxation time.", "Each mass is that of one parabolic band with as many electrons and the same conductivity or Seebeck coefficient. Those are of the electrons alone, and count the undoped crystal's own among them.", "While one sign of carrier conducts, the coefficient depends on how the relaxation time changes with energy, and not on its length. The second set of values has scattering in proportion to the density of states, which in doped crystals missed measurements by more, nearly always falling short, and sometimes had the wrong sign.", "Doping only moves the Fermi level in the static crystal's bands, which is crude at 10²¹ per cm³. Phonon drag and polarons are left out, and whether the crystal can be so doped or so heated isn't calculated."], "caution": "Some of these results are doubtful; see the notes after them.", "structure": {"cell": {"a": 7.094, "b": 9.887, "c": 3.153}, "sites": [["Mg", "2a", 0, 0, 0], ["Pd", "4f", 0.25, 0.25, 0.5], ["Pt", "2b", 0.5, 0, 0], ["O", "4j", 0, 0.149, 0.5], ["O", "8p", 0.2101, 0.3737, 0]], "relaxed_in": "r²SCAN", "starting_structure": "a calculated one from the Open Quantum Materials Database"}, "values": {"net_doping_per_cm3": [1e+18, 1e+19, 1e+20, 1e+21], "seebeck_coefficient_microvolt_per_K": {"300 K": [102, 90, -36, -91], "600 K": [98, 96, 73, -103], "900 K": [82, 81, 73, -34]}, "seebeck_coefficient_with_scattering_by_density_of_states_microvolt_per_K": {"300 K": [67, 67, 50, -19], "600 K": [145, 144, 137, 40], "900 K": [175, 175, 175, 138]}, "seebeck_coefficient_by_axis_microvolt_per_K": {"a": {"300 K": [-194, -196, -194, -89], "600 K": [-225, -224, -218, -150], "900 K": [-236, -235, -230, -182]}, "b": {"300 K": [-169, -173, -178, -142], "600 K": [-256, -256, -258, -216], "900 K": [-278, -278, -275, -234]}, "c": {"300 K": [159, 150, 33, -83], "600 K": [150, 149, 136, -56], "900 K": [127, 126, 122, 36]}}, "conductivity_over_relaxation_time_1e18_per_ohm_m_s": {"300 K": [3.4, 3.3, 3.2, 12], "600 K": [12, 11, 11, 13], "900 K": [22, 22, 21, 19]}, "conductivity_over_relaxation_time_by_axis_1e18_per_ohm_m_s": {"a": {"300 K": [1.3, 1.3, 2.3, 13], "600 K": [3.4, 3.5, 4.0, 11], "900 K": [5.2, 5.2, 5.7, 11]}, "b": {"300 K": [0.38, 0.4, 0.68, 3.6], "600 K": [1.3, 1.3, 1.5, 4.8], "900 K": [2.6, 2.6, 2.8, 5.9]}, "c": {"300 K": [8.5, 8.1, 6.8, 20], "600 K": [30, 30, 27, 23], "900 K": [57, 57, 54, 40]}}, "undoped_seebeck_coefficient_microvolt_per_K": {"300 K": 104, "600 K": 98, "900 K": 82}, "undoped_seebeck_coefficient_with_scattering_by_density_of_states_microvolt_per_K": {"300 K": 67, "600 K": 145, "900 K": 175}, "undoped_seebeck_coefficient_by_axis_microvolt_per_K": {"a": {"300 K": -193, "600 K": -225, "900 K": -236}, "b": {"300 K": -168, "600 K": -256, "900 K": -278}, "c": {"300 K": 160, "600 K": 150, "900 K": 127}}, "undoped_conductivity_over_relaxation_time_1e18_per_ohm_m_s": {"300 K": 3.4, "600 K": 12, "900 K": 22}, "undoped_conductivity_over_relaxation_time_by_axis_1e18_per_ohm_m_s": {"a": {"300 K": 1.3, "600 K": 3.4, "900 K": 5.2}, "b": {"300 K": 0.38, "600 K": 1.3, "900 K": 2.6}, "c": {"300 K": 8.5, "600 K": 30, "900 K": 57}}, "undoped_carriers_of_each_sign_per_cm3": {"300 K": 5.3e+19, "600 K": 2.4e+20, "900 K": 4.9e+20}, "fermi_level_above_the_conduction_band_bottom_eV": {"300 K": [-0.01, -0.01, 0.02, 0.11], "600 K": [-0.02, -0.02, 0.0, 0.08], "900 K": [-0.04, -0.03, -0.03, 0.05]}, "conductivity_mass_in_electron_masses": {"300 K": [1.4, 1.4, 1.5, 2.3], "600 K": [2.2, 2.2, 2.3, 2.6], "900 K": [2.7, 2.7, 2.7, 2.8]}, "seebeck_mass_in_electron_masses": {"300 K": [2.4, 2.4, 2.5, 3.3], "600 K": [3.4, 3.4, 3.4, 3.8], "900 K": [3.8, 3.8, 3.8, 4.0]}, "highest_power_factor_over_relaxation_time_1e10_W_per_m_K2_s": {"300 K": 10, "600 K": 14, "900 K": 2.2}, "doping_at_that_power_factor_per_cm3": {"300 K": 1e+21, "600 K": 1e+21, "900 K": 1e+21}, "seebeck_coefficient_at_that_power_factor_microvolt_per_K": {"300 K": -91, "600 K": -103, "900 K": -34}, "with_a_coefficient_of_at_least_100_microvolt_per_K": {"highest_power_factor_over_relaxation_time_1e10_W_per_m_K2_s": {"300 K": 9.5}, "doping_at_that_power_factor_per_cm3": {"300 K": 7e+20}, "seebeck_coefficient_at_that_power_factor_microvolt_per_K": {"300 K": -100}}, "gap_of_these_bands_eV": 0.01}, "ground_state": {"method": "r²SCAN", "program": "dft", "energy_above_hull_meV_per_atom": 39, "magnetic_order": "none"}, "notes_on_the_results": {"notes": ["The undoped crystal's own electrons and holes change the coefficient by 10 μV/K or more up to 10²⁰ per cm³ at 300 K, up to 10²¹ at 600 K and up to 10²¹ at 900 K, and the second set's often at heavier doping and lower temperature too. Those values, of which some even have their sign reversed, hang on the gap, and on giving electrons and holes the same relaxation time. r²SCAN usually makes a gap too narrow. HSE06 gives these bands a gap of 0.32 eV.", "The bands have next to no gap or overlap, against a gap of 0.05 eV without spin–orbit coupling. A narrow gap or an overlap can change much with the method, and these results with it.", "Within 0.3 eV of their bottom, the conduction bands have minima at a point near k = (0, 0.39, 0.5) (2 valleys) and at the zone-boundary point k = (0, 0, 0.5) (one valley, 0.09 eV higher). Here k is in the reciprocal axes of the conventional cell. Valleys with a barrier of under 15 meV between them count as one.", "The values without an axis are for grains of all orientations side by side. It can conduct under 5% as well along b as it does at best, so the coefficient there is of little use, and a few carriers of the other sign can set it.", "The highest power factor is sought among the dopings of 10¹⁷ to 10²¹ per cm³ that give the coefficient the carriers' own sign, and leave the Fermi level within 0.5 eV of the gap. At 300, 600 and 900 K it is still rising at one of those limits. At 300 and 900 K its coefficient is under 100 μV/K in size, so the carriers' own conduction of heat would leave a poor thermoelectric.", "The remaining notes are on the crystal's structure and ground state.", "In r²SCAN, a gap as narrow as this crystal's is often half the real one, or less.", "Spin–orbit coupling takes the ground state's density of states at the Fermi level from 0.00 to 0.06 per eV per atom."]}, "run_times": {"this_property": ["r²SCAN+SOC single point with band energies, 4 runs (10 atoms, 432 k-points): from 14 s (bands at 73 k-points) to 28 s (bands at 252 k-points) on 16 vCPUs (AMD EPYC), summing to 81 s.", "BoltzTraP2, band interpolation and Boltzmann transport (10 atoms, 5 bands, 551 irreducible k-points): 26 s on 4 vCPUs (AMD EPYC).", "BoltzTraP2, band interpolation and search for valleys (10 atoms, 5 bands, 551 irreducible k-points): 22 s on 4 vCPUs (AMD EPYC).", "Together these used 25 vCPU-minutes."]}}